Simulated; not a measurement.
{"formula": "ZrS2", "space_group": "P-3m1", "property": "band gap's change with temperature", "method": {"name": "the non-adiabatic theory of Allen, Heine and Cardona, with r²SCAN's electrons and harmonic phonons from displaced atoms in a supercell", "program": "VASP 6.6.1, with our DFT code for the Born charges, the electronic permittivity and the expansion's effect on the gap; UPET 0.3.1 for the learned potentials; phonopy 4.13.0 to test the phonons; and our own scripts for the force constants, the longest polar waves, Fröhlich's estimate and the expansion", "known_error": "In our tests on tetrahedral group IV, III–V and II–VI semiconductors, 12 slopes near 300 K were typically 12% off measurement, mostly too gentle, and 15 zero-point shifts 40% off (most against the values in Miglio et al., arXiv:2011.12765), mostly too large in size, but other crystals may err far more: in LiH the method missed nearly all of the gap's measured fall from 0 to 300 K."}, "notes": ["Each shift, and each change of the cell, is from the static crystal, whose atoms are at rest. A band edge's shift is positive upward in energy. The edges' wave vectors are the ground state's, and a real or warm crystal may order its valleys otherwise. Excitons, spin–orbit coupling and the phonons' anharmonicity are left out.", "The thermal expansion is by the quasi-harmonic approximation to first order, in the learned potential PET-OMAD, on a structure that the potential relaxed and DFT didn't. Its strains are put on the cell that is given, and DFT gives their effect on the gap.", "That expansion may be far off, as the learned potential that gives it has no dispersion, which layers, chains and molecules need.", "The phonons were calculated in one supercell, of 54 atoms and with one wave vector for its electrons, and interpolated to a mesh of 40×40×20, with a correction for longer polar waves.", "A broadening of the levels by 20 meV leaves the polar phonons' part of the slope unsure by about 20%, and usually too steep.", "The vibrations are calculated without rVV10, in the cell that was relaxed with it.", "In our tests on layered HfS₂ and MoSe₂, the gap's fall from 0 to 300 K at a fixed lattice was a fifth and a half of the measured one (PMC9502516 and PMC8978178), and the expansion made both misses larger.", "Fröhlich's binding, αħω, is what the field of the polar phonons alone would give a carrier at its band edge, and is only for comparison. Its mass is the square of the mean of √m over directions and over the edge's bands, a polar phonon's energy from the edge.", "A band edge's k is in the reciprocal vectors of the cell that is given.", "The remaining notes are on the crystal's structure and ground state.", "The gap in r²SCAN+rVV10 is typically 20 to 30% too narrow, by our tests."], "caution": "Some of these results are doubtful; see the notes after them.", "structure": {"cell": {"a": 3.674, "c": 5.86}, "sites": [["Zr", "1a", 0, 0, 0], ["S", "2d", "1/3", "2/3", 0.2462]], "relaxed_in": "r²SCAN+rVV10", "starting_structure": "a calculated one from the Materials Project"}, "values": {"slope_at_300_K_meV_per_K": null, "zero_point_shift_meV": null, "shift_at_300_K_meV": null, "change_from_0_to_300_K_meV": null, "band_gap_at_300_K_in_r²SCAN+rVV10_eV": null, "by_vibrations_at_a_fixed_lattice": {"slope_at_300_K_meV_per_K": -0.13, "zero_point_shift_meV": -120, "shift_at_300_K_meV": -128}, "valence_edge_at_a_fixed_lattice": {"at": "a point near k = (0.06, 0.03, 0)", "slope_at_300_K_meV_per_K": 0.06, "zero_point_shift_meV": 65, "shift_at_300_K_meV": 68}, "conduction_edge_at_a_fixed_lattice": {"at": "L", "slope_at_300_K_meV_per_K": -0.07, "zero_point_shift_meV": -55, "shift_at_300_K_meV": -59}, "frohlich_coupling": {"hole": 1.7, "electron": 1.5}, "frohlich_binding_meV": {"hole": 69, "electron": 56}, "frohlich_mass_m_e": {"hole": 1.2, "electron": 0.85}, "mean_electronic_permittivity": 8.1, "mean_static_permittivity": 29.1, "mean_polar_phonon_meV": 39, "mean_phonon_meV": 27, "rms_displacement_along_one_axis_pm": {"S": {"0 K": 5.0, "300 K": 9.5}, "Zr": {"0 K": 4.2, "300 K": 10.2}}}, "measured": ["Measured: electronic permittivity 9.23 (in the basal plane, infrared reflectivity).", "Measured: electronic permittivity 9.23 (CdI2 type, in the basal plane, 298 K, infrared reflectance).", "Measured: static permittivity 34.5 (CdI2 type, in the basal plane, 298 K, infrared reflectance).", "Measured: static permittivity 34.5 (in the basal plane, infrared reflectivity).", "Measured: static permittivity 34.5 (CdI2 type, in the basal plane, 298 K, from oscillator fit to reflectance, infrared reflectance)."], "ground_state": {"method": "r²SCAN+rVV10", "program": "our DFT code", "energy_above_hull_meV_per_atom": 0, "band_gap_eV": 1.16, "magnetic_order": "none"}, "notes_on_the_results": {"notes": ["The expansion changes the volume by +0.33% at 0 K and +0.79% at 300 K, by which temperature it has changed a by +0.35% and c by +0.08%.", "That would move the gap by +11 meV at 0 K and +28 meV at 300 K, with a slope of +0.079 meV/K.", "With that expansion the gap's shifts at 0 and 300 K would be −108 and −99 meV, with a slope of −0.055 meV/K. Those totals are too unsure to be among the values, and the shifts at a fixed lattice aren't those of a real crystal.", "Halving that mesh moves the shifts at 0 and 300 K by 5 and 0 meV, and the slope by 0.03 meV/K.", "In VASP's runs for the vibrations, the gap between the wave vectors of the ground state's edges is 1.19 eV before any shift.", "The modes that slide and bend the layers are therefore rough, and so is the slope, which they feed."]}, "run_times": {"this_property": ["Our DFT code, r²SCAN single point (3 atoms, 288 k-points): 2 s on 4 vCPUs (AMD EPYC).", "Our DFT code, r²SCAN DFPT permittivity and Born charges with their ground state (3 atoms, 288 k-points, 288-point k-mesh for the field's response in a reduced basis): 66 s on 4 vCPUs (AMD EPYC).", "The learned potential PET-OMAD, relaxation, and quasi-harmonic phonons in supercells (3-atom unit cell): 50 s on 4 vCPUs (AMD EPYC).", "Our DFT code, r²SCAN+rVV10 single point, 4 runs (3 atoms, 700 k-points): 3 to 9 s each on 4 vCPUs, summing to 18 s.", "Our DFT code, r²SCAN+rVV10 single point with band energies, 5 runs (3 atoms, 144 k-points): from 2 s to 4 s (both of those: bands at 41 k-points) on 4 vCPUs, summing to 13 s."]}}